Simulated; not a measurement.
{"formula": "C20H16Br2", "space_group": "P-1", "property": "Bader charges", "method": {"name": "r²SCAN+rVV10, with Bader's analysis of the density", "program": "our DFT code", "known_error": "In our tests on over 100 crystals, our DFT code's and VASP's mean charges of an element differed by 0.01 e in the median, and by about 0.3 e at most, in perchlorates, where our DFT code's match a calculation with all the electrons."}, "notes": ["Sites are numbered by element in the order of the structure's list, and are given only where an element's atoms differ by 0.05 e or more.", "A Bader charge is not an oxidation state: in a salt it's usually smaller, and in an alloy it also counts how the atoms share the space.", "Our own script averages the atoms' charges, and gives any maximum of the density on a bond between two like atoms of a non-metal or metalloid to those atoms.", "The remaining notes are on the crystal's structure and ground state.", "In a crystal of molecules, the gap in r²SCAN+rVV10 was typically 35 to 45% narrower than by G₀W₀ in our tests."], "structure": {"cell": {"a": 4.231, "b": 7.487, "c": 12.464, "alpha": 94.97, "beta": 98.7, "gamma": 95.92}, "sites": [["C", "2i", -0.0026, 0.315, 0.4816], ["C", "2i", 0.0329, 0.6094, 0.4143], ["C", "2i", 0.0303, 0.422, 0.3976], ["C", "2i", 0.0524, 0.1844, 0.8553], ["C", "2i", 0.0751, 0.7276, 0.3273], ["C", "2i", 0.1091, 0.3032, 0.778], ["C", "2i", 0.1821, 0.9628, 0.169], ["C", "2i", 0.3064, 0.8796, 0.3511], ["C", "2i", 0.3614, 0.9959, 0.2734], ["C", "2i", 0.3748, 0.4522, 0.8095], ["H", "2i", 0.0013, 0.1703, 0.4665], ["H", "2i", 0.0589, 0.3588, 0.3185], ["H", "2i", 0.1991, 0.21, 0.9356], ["H", "2i", 0.227, 0.0521, 0.1077], ["H", "2i", 0.4528, 0.9011, 0.4314], ["H", "2i", 0.4558, 0.5134, 0.7412], ["H", "2i", 0.4244, 0.5859, 0.1356], ["H", "2i", 0.4517, 0.8904, 0.707], ["Br", "2i", 0.2372, 0.6568, 0.899]], "relaxed_in": "r²SCAN+rVV10", "starting_structure": "a measured one from the Crystallography Open Database"}, "values": {"mean_charges_e": {"C": -0.03, "H": 0.06, "Br": -0.2}, "charges_of_unlike_sites_e": {"C1": -0.04, "C2": -0.01, "C3": -0.05, "C4": -0.04, "C5": -0.02, "C6": 0.0, "C7": -0.03, "C8": -0.05, "C9": -0.03, "C10": -0.03, "H1": 0.04, "H2": 0.06, "H3": 0.06, "H4": 0.06, "H5": 0.04, "H6": 0.08, "H7": 0.1, "H8": 0.06}, "mean_basin_volumes_Å3": {"C": 10.6, "H": 6.4, "Br": 34.9}}, "ground_state": {"method": "r²SCAN+rVV10", "program": "our DFT code", "energy_above_hull_meV_per_atom": 137, "magnetic_order": "none"}, "run_times": {"this_property": ["Our DFT code, r²SCAN+rVV10 single point with Bader charges (38 atoms, 108 k-points): 23 s on 16 vCPUs (AMD EPYC)."]}}